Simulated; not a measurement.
{"formula": "SrCu3Zn2", "space_group": "Cmcm", "property": "plasma frequency and Fermi velocity", "method": {"name": "r²SCAN", "program": "The DFT code and BoltzTraP2 26.3.1", "known_error": "In our tests on 28 metals, its plasma frequencies missed the measured ones by 13% in the median and were mostly too high, most of all in the magnets Fe and FeSn, at 1.7 and 2.6 times the measured."}, "notes": ["BoltzTraP2 interpolated the bands from 2974 irreducible k-points. The sums over the Fermi surface are at 300 K, without spin–orbit coupling. The plasma frequency is Drude's, unscreened. All electrons are taken to have one mean free path λ, which isn't calculated. Correlations that make electrons heavier are left out."], "structure": {"cell": {"a": 10, "b": 8.222, "c": 5.067}, "sites": [["Sr", "4c", 0, 0.1844, 0.25], ["Cu", "4c", 0, 0.5746, 0.25], ["Cu", "8g", 0.1954, 0.7637, 0.25], ["Zn", "8e", 0.288, 0, 0]], "relaxed_in": "r²SCAN", "starting_structure": "a calculated one from the Alexandria database"}, "values": {"plasma_frequency_eV": 4.43, "rms_fermi_velocity_1e5_m_per_s": 5.42, "resistivity_times_mean_free_path_1e-16_ohm_m2": 15.0, "lowest_plasma_frequency_eV": 3.36, "highest_plasma_frequency_eV": 4.95, "resistivity_times_mean_free_path_along_best_axis_1e-16_ohm_m2": 12.4, "resistivity_times_mean_free_path_along_worst_axis_1e-16_ohm_m2": 24.1}, "ground_state": {"method": "r²SCAN", "program": "dft", "energy_above_hull_meV_per_atom": 10, "magnetic_order": "none"}, "notes_on_the_results": {"notes": ["The plasma frequency is 4.95 eV along b, 4.82 along c and 3.36 along a, with a root mean square of 4.43. On their own k-mesh, these sums have 0.44 states per eV and atom at the Fermi level.", "The resistivity times λ is 12.4 × 10⁻¹⁶ Ω m² along b, 12.9 along c and 24.1 along a, with a harmonic mean of 15.0."]}, "run_times": {"this_property": ["r²SCAN single point with band energies, 12 runs (12 atoms, 200 k-points): from 11 s (bands at 75 k-points) to 37 s (bands at 991 k-points) on 16 vCPUs (AMD EPYC), summing to 4.7 min.", "BoltzTraP2, band interpolation and Boltzmann transport, 5 runs (12 atoms, 6 bands): from 4 s (75 irreducible k-points) to 46 s (2,974 irreducible k-points) on 4 vCPUs (Intel Xeon), summing to 73 s.", "Together these used 81 vCPU-minutes."]}}